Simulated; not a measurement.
{"formula": "Ni2GaSeS2", "space_group": "P1", "property": "orbital make-up of the electronic states", "method": {"name": "r²SCAN, with Löwdin's projections of the states", "program": "our DFT code", "known_error": "In our tests on 61 crystals, our DFT code and VASP agreed within 0.05 eV on a centre and 1 point on a share nine times in ten, but another choice of orbitals often changes a share by 10 to 60% of itself, and typically moves a centre by 0.1 eV, or by 0.3 for an early metal's d and 0.7 for a metal's p."}, "notes": ["Our DFT code projects the states on free atoms' orbitals, made orthogonal by Löwdin's method, and our own script averages over energy, so counts and shares are approximate.", "A shell's centre is the mean energy of the middle 80% of its filled states, over all its element's atoms, and its marks are the means around their 10% and 90% points. Its count includes its share of the bonds, so a formally empty shell has one too.", "The shares of the highest filled and the lowest empty state are means over any states that are degenerate with them. Those within 0.3 eV can differ, since a flatter band nearby can outweigh that state.", "The rest of the states lies in shells that aren't named, such as most elements' outer s, or in no orbital, as between the atoms. Most metals' empty p shells aren't projected on, so their neighbours' counts and shares take in part of that weight.", "These states are calculated without spin–orbit coupling, which would split Se 4p.", "The remaining notes are on the crystal's structure and ground state.", "r²SCAN's large moments can open a gap in a chalcogenide or pnictide of Fe, Co or Ni that is really a metal, as FeSe is, though a real gap may also be over twice as wide.", "r²SCAN can choose the wrong magnetic order, or give one to a crystal that really has none."], "caution": "The crystal's structure or ground state is in some doubt; see the notes after the results.", "structure": {"cell": {"a": 6.437, "b": 6.474, "c": 6.561, "alpha": 70, "beta": 78.77, "gamma": 60.87}, "sites": [["Ni", "1a", 0, 0, 0], ["Ni", "1a", 0.0487, 0.4553, 0.4809], ["Ni", "1a", 0.3882, 0.3457, 0.9805], ["Ni", "1a", 0.7027, 0.1789, 0.521], ["Ga", "1a", 0.3555, 0.8129, 0.5114], ["Ga", "1a", 0.7179, 0.6359, 0.0114], ["Se", "1a", 0.3542, 0.9644, 0.1161], ["Se", "1a", 0.7189, 0.7741, 0.6145], ["S", "1a", 0.0341, 0.1035, 0.6423], ["S", "1a", 0.0468, 0.6123, 0.119], ["S", "1a", 0.3486, 0.4431, 0.6221], ["S", "1a", 0.6975, 0.2717, 0.1539]], "relaxed_in": "r²SCAN", "starting_structure": "a calculated one from the Open Quantum Materials Database"}, "values": {"filled_shells": {"Ni 3d": {"electrons_per_atom": 8.6, "centre_eV": -2.36, "lower_mark_eV": -4.6, "upper_mark_eV": -0.8}, "Ga 4s": {"electrons_per_atom": 1.0, "centre_eV": -8.38, "lower_mark_eV": -14.8, "upper_mark_eV": -3.6}, "Ga 4p": {"electrons_per_atom": 1.7, "centre_eV": null, "lower_mark_eV": null, "upper_mark_eV": -2.1}, "Se 4p": {"electrons_per_atom": 4.5, "centre_eV": -4.1, "lower_mark_eV": -6.8, "upper_mark_eV": -1.7}, "S 3p": {"electrons_per_atom": 4.8, "centre_eV": -4.46, "lower_mark_eV": -6.5, "upper_mark_eV": -1.3}}, "shares_within_0.3_eV_of_the_valence_band_top_percent": {"Ni 3d": 65, "S 3p": 20, "Se 4p": 6, "Ga 4p": 2, "Ga 4s": 1, "the rest": 7}, "shares_within_0.3_eV_of_the_conduction_band_bottom_percent": {"Ni 3d": 74, "S 3p": 10, "Se 4p": 7, "Ga 4p": 2, "Ga 4s": 1, "the rest": 6}, "shares_of_the_highest_filled_state_percent": {"Ni 3d": 60, "S 3p": 23, "Se 4p": 8, "Ga 4p": 1, "Ga 4s": 1, "the rest": 6}, "shares_of_the_lowest_empty_state_percent": {"Ni 3d": 75, "S 3p": 10, "Se 4p": 5, "Ga 4p": 2, "Ga 4s": 1, "the rest": 7}}, "ground_state": {"method": "r²SCAN", "program": "our DFT code", "energy_above_hull_meV_per_atom": 54, "magnetic_order": "antiferromagnetic"}, "notes_on_the_results": {"notes": ["Part of Ga 4p lies far down, among the s bands, which pull its lower mark down to −14.3 eV, and can pull its centre too, which comes out at −7.06 eV, so neither is given as a value.", "Energies are from the valence-band top, and states are counted down to −12 eV, or −17 for Ga 4s, Ga 4p, Se 4p and S 3p. A shell may have gaps between its marks, so its centre is a mean and needn't be a level. Weight in a distant band can pull a mark far out, and the centre too.", "The remaining notes are on the crystal's structure and ground state.", "The crystal's relaxation began in space group Cc with 12 atoms in the primitive cell, and didn't keep that symmetry."]}, "run_times": {"this_property": ["Our DFT code, r²SCAN single point with density of states (24 atoms, 60 k-points, 432-point k-mesh for the density of states, spin-polarised): 18 min on 16 vCPUs (AMD EPYC)."]}}